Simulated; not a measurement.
{"material": "amorphous C₅₀Si₅₀ at 2.539 g/cm³", "family": "covalent amorphous films", "design": {"base": "Si", "second": "C", "second_percent": 50, "third": null, "third_percent": 0, "fourth": null, "fourth_percent": 0, "packing": 98}, "nominal_atomic_percent": {"C": 50.0, "Si": 50.0}, "method": "One cell of this glass, which learned potentials quenched from the melt and DFT then relaxed. One cell's values scatter about the glass's. Springs hindered gas molecules from forming while it was hot, and where there is Si they also hinder any O from bonding to C or H. The density is an input. So fast a quench leaves far more dangling bonds than a real film has, and the composition may really crystallise or unmix. VASP then calculated the cells in r²SCAN+rVV10 at one k-point, without spin. A cell counts as relaxed if no force is over 0.15 eV/Å. A learned potential proposes how the ions follow a strain or a field, and directions in which it slides are pinned. That can leave one cell's modulus a fifth too high. The moduli are Voigt's averages, an upper bound. Neighbours are counted within 0.4 Å of the sum of their covalent radii but not across four-membered rings, and their means are over the atoms other than hydrogen. The mean bond length averages each kind of bond's median, and leaves out bonds to hydrogen. The formation energy is from the elements' crystals and molecules, whose runs had their own cutoff and k-meshes, with no correction. The electrons' responses are plain r²SCAN's. The spectrum is of independent electrons on a finer mesh, with the empty bands raised by HSE06's shift. The index is at 633 nm, from ε∞ in a finite field, with that spectrum's dispersion. A defect's absorption can pull a cell's index below √ε∞.", "check_against_measurements": {"summary": "Against measurements on deposited films, at their measured densities, this method's mean error, and its root-mean-square error in a change, were: Young's modulus 15% high and 31% (9 cases, and 4 with no value); index 31% high and 76% (10 cases, and 7 with no value); dielectric constant κ 4% low and 23% (13 cases, and 1 with no value). Over amorphous materials of all sorts, they were 1% high and 2% for 50 bond lengths, and 1% high and 13% for 53 coordination numbers. The index did no better than predicting no change. No formation energy or thermal conductivity was compared.", "properties": {"Young's modulus": {"bar": "missed, with an error in a change of 31%, against a bar of 22% and 143% for predicting no change", "least_change_taken_as_resolved": "37%"}, "dielectric constant κ": {"bar": "missed, with an error in a change of 23%, against a bar of 15% and 40% for predicting no change", "least_change_taken_as_resolved": "27%"}, "mean bond length": {"bar": "missed, with an error in a change of 2.7% among films, against a bar of 2% and 22% for predicting no change", "least_change_taken_as_resolved": "4%"}, "mean coordination number": {"bar": "missed, with an error in a change of 13% (15% among films), against a bar of 10% and 69% for predicting no change", "least_change_taken_as_resolved": "17%"}}, "failed": {"refractive index": "an error in a change of 76%, against a bar of 3.5% and 18% for predicting no change"}}, "doubts": ["Its gap in r²SCAN is under 0.25 eV on the spectrum's finer mesh, and defect levels often inflate such a cell's ε∞, which here is 8.0."], "atoms_in_the_cell": {"C": 50, "Si": 50}, "density_g_per_cm3": 2.539, "youngs_modulus_gpa": 218.111, "mean_coordination": 3.86, "mean_bond_length_angstrom": 1.946, "formation_energy_ev_per_atom": 0.278, "pressure_gpa": -11.527, "static_dielectric_constant": 13.189, "refractive_index": 2.903, "bulk_modulus_gpa": 97.941, "shear_modulus_gpa": 96.609, "electronic_dielectric_constant": 7.974, "hse06_gap_between_levels_at_gamma_ev": 0.63, "failures": [], "structure_from_the_learned_potential": {"cubic_cell_side_angstrom": 10.945, "positions_angstrom": {"C": [[7.528, 1.68, 9.694], [5.547, 10.195, 3.621], [4.53, 4.218, 5.088], [0.4, 0.039, 2.329], [0.136, 3.815, 0.804], [4.612, 5.157, 2.133], [7.539, 10.94, 5.715], [4.042, 8.356, 1.307], [8.728, 10.131, 8.577], [9.745, 6.378, 10.835], [6.188, 4.138, 9.799], [2.156, 4.429, 3.335], [3.172, 8.819, 9.241], [4.627, 0.687, 9.034], [5.322, 8.966, 6.897], [2.561, 0.286, 0.316], [3.912, 3.579, 8.005], [6.866, 6.922, 0.922], [0.541, 8.123, 7.357], [9.038, 4.142, 9.298], [10.622, 8.903, 4.326], [3.239, 3.287, 0.083], [10.364, 3.104, 4.283], [6.132, 9.5, 10.081], [10.339, 5.944, 3.051], [7.51, 3.345, 6.395], [9.814, 2.655, 3.115], [5.864, 6.079, 6.456], [6.927, 1.739, 3.58], [1.265, 10.794, 5.995], [3.246, 6.494, 7.165], [9.639, 8.815, 1.76], [1.788, 6.257, 1.136], [3.71, 1.894, 2.993], [5.579, 1.378, 0.735], [7.744, 3.908, 1.246], [7.338, 7.025, 8.954], [10.419, 0.682, 10.82], [1.498, 5.922, 9.292], [1.701, 0.977, 5.817], [8.407, 8.052, 6.483], [2.211, 2.294, 5.743], [10.594, 3.879, 6.984], [5.068, 1.318, 5.974], [1.157, 2.566, 9.023], [0.933, 4.5, 6.58], [4.123, 7.329, 4.274], [4.348, 6.098, 10.186], [7.384, 4.901, 3.733], [0.94, 8.785, 10.696]], "Si": [[3.186, 6.893, 9.021], [1.993, 0.954, 2.047], [6.398, 4.69, 5.348], [10.434, 7.719, 3.064], [1.504, 3.925, 10.357], [6.897, 1.765, 5.557], [4.514, 8.646, 3.153], [6.186, 0.455, 10.144], [10.838, 1.984, 1.493], [9.042, 6.049, 9.099], [3.801, 5.48, 3.809], [10.303, 2.893, 8.49], [0.843, 5.146, 2.18], [5.701, 10.394, 5.644], [3.444, 3.584, 2.039], [1.311, 9.319, 8.875], [2.754, 9.307, 0.102], [1.118, 0.748, 9.828], [9.387, 4.504, 0.24], [5.377, 1.04, 2.644], [3.885, 1.459, 10.754], [4.333, 4.998, 6.819], [4.46, 7.445, 6.079], [9.17, 0.831, 9.364], [9.78, 7.434, 7.436], [6.249, 6.06, 10.116], [9.899, 10.109, 3.173], [6.562, 5.348, 2.033], [6.793, 2.823, 0.096], [7.474, 3.318, 8.633], [3.592, 6.403, 1.012], [4.633, 1.862, 7.676], [7.988, 3.148, 2.922], [10.805, 9.948, 0.779], [1.204, 3.648, 4.786], [0.696, 6.863, 10.742], [9.292, 3.838, 5.785], [3.891, 2.411, 4.873], [9.074, 5.54, 4.222], [8.759, 9.873, 6.75], [2.087, 3.196, 7.472], [4.725, 9.651, 8.642], [6.852, 7.443, 7.194], [5.712, 8.357, 0.547], [8.649, 7.75, 0.577], [1.391, 6.249, 7.391], [7.648, 10.904, 3.837], [4.331, 4.227, 9.784], [0.114, 9.409, 5.99], [7.868, 8.833, 9.584]]}}, "structure_relaxed_by_dft": {"cubic_cell_side_angstrom": 10.945, "positions_angstrom": {"C": [[7.541, 1.617, 9.657], [5.554, 10.219, 3.623], [4.517, 4.237, 5.102], [0.606, 10.32, 2.681], [0.156, 3.867, 0.806], [4.556, 5.172, 2.156], [7.521, 0.025, 5.711], [4.02, 8.372, 1.319], [8.902, 9.911, 8.502], [9.703, 6.361, 10.793], [6.187, 4.126, 9.783], [2.143, 4.422, 3.335], [3.165, 8.817, 9.236], [4.563, 0.697, 9.049], [5.325, 8.992, 6.901], [2.53, 0.261, 0.378], [3.893, 3.602, 8.031], [6.834, 6.903, 0.894], [0.598, 8.175, 7.267], [9.045, 4.123, 9.281], [0.314, 9.158, 3.796], [3.224, 3.285, 0.117], [10.34, 3.184, 4.276], [6.104, 9.491, 10.06], [10.378, 6.031, 3.183], [7.491, 3.383, 6.403], [9.808, 2.663, 3.114], [5.841, 6.121, 6.425], [6.91, 1.754, 3.568], [1.4, 10.8, 5.962], [3.231, 6.506, 7.198], [9.657, 8.665, 1.685], [1.537, 6.581, 1.406], [3.666, 1.877, 3.025], [5.57, 1.382, 0.745], [7.748, 3.902, 1.235], [7.315, 6.994, 8.904], [10.481, 0.659, 0.043], [1.504, 5.922, 9.373], [1.762, 1.017, 5.814], [8.447, 8.026, 6.35], [2.21, 2.344, 5.778], [10.599, 3.82, 6.979], [5.051, 1.347, 5.991], [1.153, 2.567, 9.061], [0.921, 4.56, 6.621], [4.068, 7.36, 4.288], [4.304, 6.099, 10.257], [7.371, 4.92, 3.721], [0.903, 8.787, 10.607]], "Si": [[3.17, 6.888, 9.052], [1.874, 0.812, 2.181], [6.382, 4.72, 5.338], [0.075, 7.622, 2.687], [1.491, 3.92, 10.34], [6.883, 1.798, 5.559], [4.503, 8.671, 3.169], [6.141, 0.452, 10.137], [10.892, 2.109, 1.526], [9.052, 6.062, 9.04], [3.762, 5.489, 3.837], [10.311, 2.873, 8.49], [0.752, 5.125, 2.264], [5.674, 10.44, 5.683], [3.422, 3.578, 2.074], [1.329, 9.324, 8.806], [2.722, 9.31, 0.086], [1.135, 0.75, 9.881], [9.375, 4.516, 0.221], [5.342, 1.064, 2.657], [3.848, 1.445, 10.806], [4.325, 5.022, 6.837], [4.436, 7.465, 6.1], [9.247, 0.742, 9.413], [9.756, 7.791, 7.618], [6.235, 6.042, 10.106], [9.654, 9.901, 3.076], [6.534, 5.339, 2.029], [6.809, 2.799, 0.082], [7.473, 3.299, 8.589], [3.503, 6.481, 1.099], [4.581, 1.881, 7.692], [8.0, 3.162, 2.924], [10.835, 9.855, 0.848], [1.17, 3.683, 4.836], [0.619, 6.902, 10.738], [9.284, 3.908, 5.793], [3.875, 2.439, 4.885], [9.043, 5.639, 4.295], [8.788, 9.865, 6.572], [2.051, 3.235, 7.487], [4.699, 9.666, 8.635], [6.891, 7.455, 7.134], [5.657, 8.322, 0.49], [8.604, 7.69, 0.539], [1.357, 6.281, 7.417], [7.514, 10.865, 3.845], [4.316, 4.222, 9.816], [0.246, 9.454, 5.739], [7.825, 8.794, 9.567]]}}, "run_times": ["melt and quenches on learned NEPs in LAMMPS, and an anneal on PET-MAD-S 1.6, 6 runs (100 atoms): 2,349 to 5,403 s each on 4 vCPUs (AMD EPYC, Intel Xeon).", "r²SCAN+rVV10 relaxation in VASP, 6 runs (100 atoms): 251 to 962 s each on 16 vCPUs (AMD EPYC, Intel Xeon).", "r²SCAN response to a field in VASP, 4 runs (100 atoms): 563 to 1,937 s each on 16 vCPUs (AMD EPYC, Intel Xeon).", "r²SCAN+rVV10 force constants in VASP, 4 runs (100 atoms): 459 to 807 s each on 16 vCPUs (AMD EPYC, Intel Xeon).", "r²SCAN+rVV10 elastic constants in VASP, 6 runs (100 atoms): 517 to 1,372 s each on 16 vCPUs (AMD EPYC, Intel Xeon).", "HSE06 levels in VASP, 4 runs (100 atoms): 65 to 117 s each on 16 vCPUs (AMD EPYC, Intel Xeon).", "r²SCAN optical spectrum in VASP, 4 runs (100 atoms): 262 to 390 s each on 16 vCPUs (AMD EPYC, Intel Xeon)."]}